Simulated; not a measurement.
{"formula": "EuCO3", "space_group": "Pnma", "property": "refractive index and optical absorption", "method": {"name": "r²SCAN by independent particles, moved to HSE06's gap, without excitons, local fields, phonons or spin–orbit coupling", "program": "dft", "known_error": "We have no test on magnets, and in our tests on 54 other crystals with direct gaps over 1.2 eV, it missed the refractive index measured below the gap by 3% on average."}, "notes": ["The onsets share the error of HSE06's gap. In our tests on three rock-salt chalcogenides of divalent europium, HSE06's gap was 1 to 1.5 eV narrower than the measured one, and we have no test on its other compounds.", "The remaining notes are on the crystal's structure and ground state.", "r²SCAN can make the volume of a compound of divalent Eu 5% too small.", "Going by its formulas, the lowest mixture of competing phases holds more trivalent Eu than the crystal does. r²SCAN binds that ion too weakly, and so puts the crystal too low against that mixture, by up to about 120 meV per atom.", "r²SCAN puts europium's filled 4f states too high, so the real gap may be much wider than r²SCAN's.", "r²SCAN can choose the wrong magnetic order, or give one to a crystal that really has none."], "caution": "Some of these results are doubtful; see the notes after them.", "values": {"refractive_index_at_long_wavelengths": 1.8, "electronic_permittivity": 3.23, "refractive_index_at_589_nm": 1.87, "refractive_index_at_589_nm_by_polarisation": {"along a": 1.79, "along b": 1.9, "along c": 1.91}, "birefringence_at_long_wavelengths": 0.133, "birefringence_at_589_nm": 0.122, "abbe_number": null, "onset_of_direct_absorption_at_1_per_μm_eV": 2.68, "onset_above_band_gap_eV": 0.09, "onset_of_direct_absorption_at_10_per_μm_eV": 3.32, "direct_absorption_at_589_nm_per_μm": 0, "efficiency_of_an_ideal_solar_cell_0.5_μm_thick_by_direct_absorption_percent": 9.5}, "structure": {"cell": {"a": 5.95, "b": 5.102, "c": 8.443}, "sites": [["Eu", "4c", 0.2448, 0.25, 0.0842], ["C", "4c", 0.0863, 0.25, 0.7426], ["O", "4c", 0.0955, 0.25, 0.5903], ["O", "8d", 0.0872, 0.0314, 0.8192]], "relaxed_in": "r²SCAN", "starting_structure": "a calculated one from the Materials Project"}, "ground_state": {"method": "r²SCAN", "program": "dft", "energy_above_hull_meV_per_atom": 0, "magnetic_order": "ferromagnetic"}, "notes_on_the_results": {"notes": ["Every transition is moved up by 2.14 eV, which makes the least direct gap 2.58 eV, as in HSE06. That is also its band gap.", "The transition across r²SCAN's least direct gap, at Γ, is weak: its Kane energy 2|p|²/m is 0.02 eV, as a mean over polarisations (0.00 along a, 0.06 along b and 0.00 along c). That is summed over the 2 transitions within about 0.03 eV of the lowest. No transition at that point up to 3.0 eV higher has a mean Kane energy of 1 eV.", "Some polarisation reaches 1 per μm at 2.59 eV, and at 2.81 eV all of them do, a spread of 0.22 eV. By axis, it is first reached at 2.69 eV along a, 2.59 eV along b and 2.81 eV along c.", "Up to 10 eV, the mean ε₂, smoothed, has peaks of 1.5 at 3.5 eV, 1.3 at 4.5 eV, 0.83 at 5.9 eV and 0.49 at 7.7 eV.", "The mean index rises by 0.1091 from 656 to 486 nm, for an Abbe number of 8.0, which doesn't count, since the crystal absorbs at or near those wavelengths.", "Sunlight (AM1.5G) offers 5.2 mA/cm² above the band gap of 2.58 eV, of which a film 500 nm thick on a mirror, with no reflection at its front, absorbs 4.5. With only the radiative loss of a perfect absorber with that gap, a film's efficiency would be 9.5%. That is as uncertain as the absorption near the edge.", "The shift exceeds the gap that it corrects, so the strength of the absorption near the edge is uncertain. Where that absorption is strong, the index is uncertain too, even at long wavelengths. In a magnet one shift for all transitions is crude, and those within an ion's own shell, which colour many such crystals, are missing. Local fields, which are strong in a molecule or a molecular ion, would lower the index most along its bonds, and can halve the birefringence, though they hardly changed a carbonate's. r²SCAN misplaces the f levels of Eu, so the transitions from or to them are unreliable.", "The remaining notes are on the crystal's structure and ground state.", "Learned potentials relaxed some other structures of this formula and put them higher, and DFT didn't calculate them, so one may still be lower."]}, "run_times": {"this_property": ["HSE06 single point with band energies (20 atoms, 36 k-points, bands at 6 k-points, spin-polarised): 54 s on 16 vCPUs (AMD EPYC).", "r²SCAN single point with independent-particle optics, 2 runs (20 atoms, 192 k-points, spin-polarised): 48 s (1 k-point for the optics, 72 empty bands) and 9.0 min (105 empty bands) on 16 vCPUs (AMD EPYC).", "Together these used 2.8 vCPU-hours."]}}